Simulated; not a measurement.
{"formula": "Ag3Ru(NH3)6(CN)6·2H2O", "space_group": "P-1", "property": "refractive index and optical absorption", "method": {"name": "r²SCAN+rVV10 by independent particles, moved to HSE06's gap, without excitons, local fields, phonons or spin–orbit coupling", "program": "dft", "known_error": "We have no test on magnets, and in our tests on 54 other crystals with direct gaps over 1.2 eV, it missed the refractive index measured below the gap by 3% on average."}, "notes": ["The onsets share the error of HSE06's gap. In our one test on a magnet of a 4d or 5d metal HSE06's gap was about 2 eV wider than the measured one, and in 44 magnetic insulators of 3d metals it missed by 0.7 eV on average.", "Coordinates of k are in the reciprocal axes of the conventional cell.", "The remaining notes are on the crystal's structure and ground state.", "Without a U, the gap in r²SCAN+rVV10 of a compound with moments on an open d shell can be several times too narrow.", "r²SCAN+rVV10 can choose the wrong magnetic order, or give one to a crystal that really has none."], "caution": "Some of these results are doubtful; see the notes after them.", "values": {"refractive_index_at_long_wavelengths": 1.72, "electronic_permittivity": 2.96, "refractive_index_at_589_nm": 1.75, "refractive_index_at_589_nm_by_polarisation": {"at 57° from b": 1.72, "at 29° from a": 1.74, "at 36° from c": 1.8}, "birefringence_at_long_wavelengths": 0.091, "birefringence_at_589_nm": 0.083, "abbe_number": null, "onset_of_direct_absorption_at_1_per_μm_eV": 4.69, "onset_above_band_gap_eV": 2.32, "onset_of_direct_absorption_at_10_per_μm_eV": 4.76, "direct_absorption_at_589_nm_per_μm": 0, "efficiency_of_an_ideal_solar_cell_0.5_μm_thick_by_direct_absorption_percent": 1.6}, "structure": {"cell": {"a": 6.967, "b": 7.892, "c": 8.874, "alpha": 88.73, "beta": 89.77, "gamma": 74.03}, "sites": [["Ag", "1a", 0, 0, 0], ["Ag", "2i", 0.439, 0.7999, 0.9683], ["Ru", "1g", 0, 0.5, 0.5], ["C", "2i", 0.0908, 0.2119, 0.0647], ["C", "2i", 0.3829, 0.9396, 0.7681], ["C", "2i", 0.4678, 0.6614, 0.1688], ["O", "2i", 0.1781, 0.9691, 0.3755], ["N", "2i", 0.0226, 0.3595, 0.7081], ["N", "2i", 0.1526, 0.3258, 0.1057], ["N", "2i", 0.1397, 0.6798, 0.5917], ["N", "2i", 0.2819, 0.3427, 0.4354], ["N", "2i", 0.3501, 0.0155, 0.653], ["N", "2i", 0.4883, 0.5852, 0.284], ["H", "2i", 0.051, 0.5588, 0.2091], ["H", "2i", 0.0463, 0.7719, 0.6572], ["H", "2i", 0.0357, 0.7455, 0.2957], ["H", "2i", 0.1665, 0.3107, 0.7438], ["H", "2i", 0.1866, 0.7513, 0.509], ["H", "2i", 0.2688, 0.2884, 0.3336], ["H", "2i", 0.237, 0.995, 0.4695], ["H", "2i", 0.2611, 0.616, 0.6554], ["H", "2i", 0.2906, 0.9367, 0.3077], ["H", "2i", 0.3431, 0.2418, 0.5095], ["H", "2i", 0.3801, 0.416, 0.4167]], "relaxed_in": "r²SCAN+rVV10", "starting_structure": "a calculated one from the Materials Cloud three-dimensional crystals database, as copied in the data set Massive Atomic Diversity"}, "ground_state": {"method": "r²SCAN+rVV10", "program": "dft", "energy_above_hull_meV_per_atom": 163, "magnetic_order": "ferromagnetic", "kind_of_order_is_decided_in_this_method": false}, "notes_on_the_results": {"notes": ["Every transition is moved up by 1.39 eV, which makes the least direct gap 2.37 eV, as in HSE06. That is also its band gap.", "The transition across r²SCAN+rVV10's least direct gap, at the zone-boundary point k = (0, 0.5, 0.5), is forbidden or nearly so: its Kane energy 2|p|²/m is under 0.01 eV. The first transition at that point whose mean Kane energy is 1 eV or more lies 2.74 eV higher.", "Direct absorption that is under 1 per μm, but can still matter in a thick piece, begins at the least direct gap of 2.37 eV.", "Some polarisation reaches 1 per μm at 2.53 eV, but from 2.64 to 4.65 eV none does, and only at 4.77 eV do they all. The first polarisation lies at 37° from c and the last nearly perpendicular to the ab plane, 48° apart. In between, the strongest absorption falls back to 0.00 per μm, at 2.80 eV.", "Up to 9 eV, the mean ε₂, smoothed by 0.1 eV, has peaks of 2.3 at 5.1 eV, 0.71 at 5.8 eV, 2.7 at 7.4 eV and 3.8 at 8.4 eV.", "The mean index rises by 0.0310 from 656 to 486 nm, for an Abbe number of 24.3, which doesn't count, since the crystal absorbs at or near those wavelengths.", "Sunlight (AM1.5G) offers 7.8 mA/cm² above the band gap of 2.37 eV, of which a film 500 nm thick on a mirror, with no reflection at its front, absorbs 0.9. With only the radiative loss of a perfect absorber with that gap, a film's efficiency would be 1.6%. That is as uncertain as the absorption near the edge.", "The shift exceeds the gap that it corrects, so the strength of the absorption near the edge is uncertain. Where that absorption is strong, the index is uncertain too, even at long wavelengths. In a magnet one shift for all transitions is crude, and those within an ion's own shell, which colour many such crystals, are missing.", "A weaker band lies below the main absorption, and the onset at 1 per μm may be either's.", "The remaining notes are on the crystal's structure and ground state.", "The crystal's relaxation moved far from the starting structure.", "The magnetic order is undecided, since the lowest states are too close to rank with confidence.", "The ground state leaves out spin–orbit coupling, which is strong on Ru, and can change or remove the moments, and with them the order and any gap."]}, "run_times": {"this_property": ["HSE06 single point with band energies (46 atoms, 18 k-points, bands at 7 k-points, spin-polarised): 58 s on 16 vCPUs (AMD EPYC).", "r²SCAN+rVV10 single point with independent-particle optics (46 atoms, 120 k-points, 60-point k-mesh for the optics, 214 bands, k·p interpolation between the k-points, spin-polarised): 1.9 min on 16 vCPUs (AMD EPYC).", "r²SCAN+rVV10 single point with independent-particle optics (46 atoms, 120 k-points, 1 k-point for the optics, 61 empty bands, spin-polarised): 7.3 min on 16 vCPUs (Intel Xeon).", "Together these used 2.7 vCPU-hours."]}}